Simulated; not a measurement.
{"title": "ClF₃ breaking the Si–O back bond of (*O)₂SiF₂, on α-quartz SiO₂(0001) with 9.7 F per nm²", "sort": "cleavage of a back bond", "process": "chemical etching, by neutral molecules or atoms in a vacuum, with no ions, light or solvent", "equation": "(*O)₂SiF₂ + ClF₃(g) → (*O)SiF₃ + *OClF₂", "notation": "A star marks an atom that is bound to the rest of the solid, a dot a dangling bond, and (g) one molecule or atom in the gas.", "surface": "α-quartz SiO₂(0001) with 9.7 F per nm².", "molecules": ["ClF₃, chlorine trifluoride"], "series": [{"series": "A molecule breaks one of a surface atom's bonds (the proton's relay: none; the surface: α-quartz SiO₂(0001) with 9.7 F per nm²; the site: 1; the bond: to *O (a back bond); the atom's end groups: F₂; the atom's bonds to the solid: 2)", "what_changes": "the etchant", "here": "ClF₃"}, {"series": "A molecule breaks one of a surface atom's bonds (the etchant: ClF₃; the proton's relay: none; the atom's end groups: F₂; the atom's bonds to the solid: 2; the kind of bond: one to the solid)", "what_changes": "the surface and its site", "here": "α-quartz SiO₂(0001) with 9.7 F per nm²; site 1; (*O)₂SiF₂; bond to *O (a back bond)"}, {"series": "A molecule breaks one of a surface atom's bonds (the etchant: ClF₃; the proton's relay: none; the surface: α-quartz SiO₂(0001) with 9.7 F per nm²; the site: 1; the atom's end groups at first: F₂; the kind of bond: one to the solid; the earlier steps' gas: HF)", "what_changes": "the number of earlier steps on that atom", "here": "0, (*O)₂SiF₂, bond to *O (a back bond)"}], "method": {"slab": "The slab was cut from the bulk crystal, with five planes of Si. Its lowest layers are held at the bulk's places, and their cut bonds are capped with OH. Its top was annealed with the learned potential PET-MAD-S 1.6, and r²SCAN+rVV10 then chose among several forms. For this record DFT relaxed all but the 56 held atoms of the slab's 133 (Si₃₅H₁₄O₇₀F₁₄), in a periodic cell of 12.88 by 12.88 Å at 120° (1.44 nm²) that is 25 Å high.", "dft": "Plane-wave PAW DFT, with a cutoff of 570 eV (around which the plane waves fade out), the Γ point alone, Gaussian smearing of 0.01 eV and a dipole correction. Each gas is one molecule in a box, at the same cutoff. Structures were converged on r²SCAN+rVV10's own forces, to 0.03 eV/Å unless a doubt says otherwise, by our optimiser, in which a learned potential only chooses the next point. Each energy is then a single point with a search for lower electronic states, magnetic ones included. The values in HSE06-D3(BJ), rev-vdW-DF2, RPBE and ωB97M-V are such single points on r²SCAN+rVV10's structures, and not those methods' own minima or saddles. RPBE has no dispersion term, so can put a state that dispersion binds, as it does a large adsorbed molecule, far too high.", "search": "Paths were searched with the potential PET-MAD (PET-MAD-S 1.6, learned from r²SCAN without spin), with D3(BJ) added. From 4 choices of reacting atoms it relaxed 112 poses with the bonds half made, tried to climb from 16 of them to saddles, and drove the bonds from 10 other starts, and found 26 paths, repeats included. 6 of the lowest paths were then tried in DFT. The record gives one that runs downhill from the gas if there is one, and otherwise the lowest, preferring those without side reactions. Each saddle has a negative curvature in DFT, and was followed down on both sides. A lower path, or another reaction altogether, may exist. Any barrier between the gas and the path's start wasn't searched for in DFT. Beside those counts, a second search from 40 new starts, with another learned potential, offered DFT two further paths. Paths that begin after some other reaction were refused. The lowest product was also sought by a second search, from new starts.", "clusters": "A value “on a cluster” is the slab's in ωB97M-V, plus the named method's less ωB97M-V's on H4ClF5O2Si2, which is cut from each structure around the reacting atoms, with H on its 4 cut bonds. A gas is its own cluster. Those runs are the DFT code's, all-electron and scalar-relativistic, with the functionals in x2c-TZVPPall with added diffuse functions, and with no counterpoise correction. CCSD(T) is on restricted Hartree–Fock orbitals, with a frozen core and frozen natural orbitals, in x2c-TZVPPall, and MP2 adds the step to x2c-QZVPPall with diffuse functions, without extrapolating. Whatever the cluster leaves out, such as most of a molecule's binding by dispersion, stays the hybrid's. As a test of the cut, the change from r²SCAN+rVV10 to ωB97M-V in the barrier differs by 0.08 eV between cluster and slab, or 6% of that value. The lowest product has a cluster of its own, around its reacting atoms and any other changed bonds, which is cut from the surface before the step too. No test of that cut is given.", "zero_point_terms": "They are harmonic, from the vibrations of 10 atoms at and around the reacting bonds, with all the others held.", "warnings": "The optimiser's points go through the program's interface for dynamics, which can warn of a trajectory's energy whenever the search jumps to an unrelated structure. A real change of electronic state at a given structure shows against its single point, and is then listed as a doubt."}, "known_errors": ["Where 17 saddles from the same search were set against experiments, mostly for small molecules on silicon and metals, r²SCAN+rVV10's energy from the gas was off by 0.38 eV on average (70% of their mean size), and too low in 16. Against seven measured activation energies of eliminations from silanes, halodisilanes and germanes in the gas, r²SCAN+rVV10 with zero-point terms was off by 0.18 eV on average (8%), and missed our mark on the changes between like reactions (0.28 eV off, or about 100% of their mean size). On those molecules ωB97M-V (7%) and CCSD(T) (5%) met our marks. The highest step of one atom's removal didn't predict the measured activation energies of eight whole etches of Si and SiO₂, and missed our mark. Three of those, all by halogens or their atoms, had a stage for which no path to a stable product was found, and the other five were off by 0.8 eV on average (about 80%).", "In a random 44 steps with a whole barrier, a harder search from another seed moved that by a mean 0.04 eV (3%), and lowered no highest saddle by over 0.05 eV, but in two it found only a barrier 0.3 or 0.5 eV (5 or 48%) higher. Of eight with a partial or stray path, it lowered one by 1.05 eV (75% of those barriers' mean). Of 11 with no barrier, it gave a saddle in one. ", "Energies are electronic ones, extrapolated to no smearing, with no zero-point, thermal or entropy terms and no spin–orbit coupling. They hold for this slab and coverage, and the slab's size wasn't varied for this case."], "doubts": ["In this step both of the molecule's halves form new bonds. A step in which one atom is taken and the rest escapes as a radical wasn't searched, and may be easier."], "reacting_bonds": {"mechanism_searched": "The reacting Si atom gains F, and the O atom from which it parts gains ClF₂.", "site_and_mechanism": "directly", "bonds_to_form": ["Si85–F135", "O78–Cl134"], "bonds_to_break": ["F135–Cl134", "Si85–O78"]}, "outcome": "One saddle was found on the path.", "values": [{"quantity": "barrier", "definition": "The energy of the saddle less that of the path's start.", "eV": {"r²SCAN+rVV10": 1.32, "CCSD(T) on a cluster": 1.43, "HSE06-D3(BJ)": 1.62, "rev-vdW-DF2": 1.43, "RPBE": 2.19, "ωB97M-V": 1.42}, "agreement": "The slab's 4 methods with dispersion span 0.30 eV, or 23% of r²SCAN+rVV10's value.", "zero_point_term_to_add_eV": {"r²SCAN+rVV10": 0.01}}, {"quantity": "saddle's energy from the gas", "definition": "The energy of the saddle less that of the reactants apart. It's negative where the saddle lies below the gas's level.", "eV": {"r²SCAN+rVV10": 0.99, "CCSD(T) on a cluster": 1.16, "HSE06-D3(BJ)": 1.41, "rev-vdW-DF2": 1.21, "RPBE": 2.35, "ωB97M-V": 1.15}, "agreement": "The slab's 4 methods with dispersion agree on the sign, and span 0.42 eV, or 42% of r²SCAN+rVV10's value. RPBE, without dispersion, has the same sign as r²SCAN+rVV10.", "zero_point_term_to_add_eV": {"r²SCAN+rVV10": 0.03}}, {"quantity": "reverse barrier", "definition": "The energy of the saddle less that of the path's end.", "eV": {"r²SCAN+rVV10": 0.6, "CCSD(T) on a cluster": 0.71, "HSE06-D3(BJ)": 0.69, "rev-vdW-DF2": 0.58, "RPBE": 0.84, "ωB97M-V": 0.61}, "agreement": "The slab's 4 methods with dispersion span 0.11 eV, or 18% of r²SCAN+rVV10's value.", "zero_point_term_to_add_eV": {"r²SCAN+rVV10": -0.01}}, {"quantity": "largest rise", "definition": "Each method's own largest rise from one state to a later one, between the reactants and the products, among the states that it calculated. In r²SCAN+rVV10 it's from the path's start to the saddle.", "eV": {"r²SCAN+rVV10": 1.32, "CCSD(T) on a cluster": 1.43, "HSE06-D3(BJ)": 1.62, "rev-vdW-DF2": 1.43, "RPBE": 2.35, "ωB97M-V": 1.42}, "agreement": "The slab's 4 methods with dispersion span 0.30 eV, or 23% of r²SCAN+rVV10's value.", "zero_point_term_to_add_eV": {"r²SCAN+rVV10": 0.01}}, {"quantity": "adsorption energy", "definition": "The energy of the path's start less that of the reactants apart. It's negative where the gas binds, before it reacts. Only places near the reacting sites were searched.", "eV": {"r²SCAN+rVV10": -0.32, "CCSD(T) on a cluster": -0.27, "HSE06-D3(BJ)": -0.21, "rev-vdW-DF2": -0.23, "RPBE": 0.16, "ωB97M-V": -0.27}, "agreement": "The slab's 4 methods with dispersion agree on the sign, and span 0.11 eV, or 34% of r²SCAN+rVV10's value. RPBE, without dispersion, has the opposite sign to r²SCAN+rVV10.", "zero_point_term_to_add_eV": {"r²SCAN+rVV10": 0.02}}, {"quantity": "reaction energy", "definition": "The energy of the path's end less that of the reactants apart. It's negative where the step releases energy. The product is the minimum in which this path ends, and may not be the lowest.", "eV": {"r²SCAN+rVV10": 0.4, "CCSD(T) on a cluster": 0.45, "HSE06-D3(BJ)": 0.72, "rev-vdW-DF2": 0.63, "RPBE": 1.51, "ωB97M-V": 0.54}, "agreement": "The slab's 4 methods with dispersion agree on the sign, and span 0.32 eV, or 80% of r²SCAN+rVV10's value. RPBE, without dispersion, has the same sign as r²SCAN+rVV10.", "zero_point_term_to_add_eV": {"r²SCAN+rVV10": 0.03}}, {"quantity": "reaction energy to the lowest product found", "definition": "The same equation's energy, to the lowest product of a separate search over sites and conformers, which a learned potential proposed and DFT relaxed. No path to that product was calculated. This case's series take this value. Its route or site: directly. In it O77 is bonded to Cl134 and Si70; Si85 is bonded to F120, F136, F133 and O78; Cl134 is bonded to O77, F135 and F137; F136 is bonded to Si85.", "eV": {"r²SCAN+rVV10": 0.15, "CCSD(T) on a cluster": 0.19, "HSE06-D3(BJ)": 0.51, "rev-vdW-DF2": 0.49, "RPBE": 1.55, "ωB97M-V": 0.23}, "agreement": "The slab's 4 methods with dispersion agree on the sign, and span 0.36 eV, or 240% of r²SCAN+rVV10's value. RPBE, without dispersion, has the same sign as r²SCAN+rVV10."}], "rate_constants": {"about": "log₁₀ of rates in s⁻¹ over one saddle at one site, by harmonic transition-state theory. Each takes its method's energies, and r²SCAN+rVV10's quantum vibrations of the atoms that the zero-point terms cover, with those under 50 cm⁻¹ raised to that. The spread is that of the methods with dispersion. It isn't the whole error, since tunnelling, other paths, anharmonic motion and the other atoms' entropy are left out. None is given where a barrier is too low for the theory, or from a molecule that the method binds by under 3kT. They haven't been checked against measurements, and aren't rates of growth or etching.", "tables": [{"of": "From the gas over the saddle. It's for a free site and an ideal gas at 1 Torr, and holds while adsorbed molecules mostly desorb again. None is given where they would mostly fill the site.", "rates": [{"celsius": 25, "log10_per_second": {"r²SCAN+rVV10": -17.9, "CCSD(T) on a cluster": -20.8, "HSE06-D3(BJ)": -24.9, "rev-vdW-DF2": -21.6, "RPBE": -40.9, "ωB97M-V": -20.5}, "spread_in_decades": 7.0}, {"celsius": 250, "log10_per_second": {"r²SCAN+rVV10": -10.4, "CCSD(T) on a cluster": -12.0, "HSE06-D3(BJ)": -14.3, "rev-vdW-DF2": -12.4, "RPBE": -23.4, "ωB97M-V": -11.8}, "spread_in_decades": 3.9}, {"celsius": 600, "log10_per_second": {"r²SCAN+rVV10": -6.1, "CCSD(T) on a cluster": -7.1, "HSE06-D3(BJ)": -8.5, "rev-vdW-DF2": -7.4, "RPBE": -14.0, "ωB97M-V": -7.0}, "spread_in_decades": 2.4}]}, {"of": "From the path's start over the saddle. The molecule can desorb instead, so this doesn't rank gases by how readily they react.", "rates": [{"celsius": 25, "log10_per_second": {"r²SCAN+rVV10": -11.8, "CCSD(T) on a cluster": -13.8, "HSE06-D3(BJ)": -16.9, "rev-vdW-DF2": -13.8, "RPBE": null, "ωB97M-V": -13.5}, "spread_in_decades": 5.1}, {"celsius": 250, "log10_per_second": {"r²SCAN+rVV10": -2.4, "CCSD(T) on a cluster": -3.5, "HSE06-D3(BJ)": -5.3, "rev-vdW-DF2": -3.5, "RPBE": null, "ωB97M-V": -3.3}, "spread_in_decades": 2.9}, {"celsius": 600, "log10_per_second": {"r²SCAN+rVV10": 2.7, "CCSD(T) on a cluster": 2.0, "HSE06-D3(BJ)": null, "rev-vdW-DF2": null, "RPBE": null, "ωB97M-V": 2.1}}]}, {"of": "Backwards from the path's end over the saddle.", "rates": [{"celsius": 25, "log10_per_second": {"r²SCAN+rVV10": 1.9, "CCSD(T) on a cluster": 0.0, "HSE06-D3(BJ)": 0.3, "rev-vdW-DF2": 2.3, "RPBE": -2.2, "ωB97M-V": 1.7}, "spread_in_decades": 2.3}, {"celsius": 250, "log10_per_second": {"r²SCAN+rVV10": 6.1, "CCSD(T) on a cluster": 5.0, "HSE06-D3(BJ)": 5.2, "rev-vdW-DF2": 6.3, "RPBE": 3.8, "ωB97M-V": 6.0}, "spread_in_decades": 1.3}, {"celsius": 600, "log10_per_second": {"r²SCAN+rVV10": 8.4, "CCSD(T) on a cluster": 7.7, "HSE06-D3(BJ)": 7.9, "rev-vdW-DF2": 8.5, "RPBE": 7.0, "ωB97M-V": 8.3}, "spread_in_decades": 0.8}]}]}, "notes": ["Where two minima follow each other on the path, the saddle between them wasn't located. They can differ in conformation or in bonding.", "Si85–O78 parted between intermediate 1 and the path's end, along a rough scan that rose by 0.01 eV at most and stayed below the highest saddle."], "states": {"about": "All of these are r²SCAN+rVV10's, unless a key names another method. An atom's number is its place in the cell, and a bonded neighbour is any atom within about 1.3 times the sum of the covalent radii, which at a saddle can be a mere contact. Energies count from the surface before the step, with any arriving gas far away. An imaginary wavenumber is from DFT's curvature along a direction that the optimiser's model gave, so its size is a lower limit. A slab's gap and edges are those of the whole thin slab at its k-points, surface states and underside included, so they aren't the material's own. Where a molecule has no bound empty level, its LUMO is a state of its box. The dipole is the whole cell's, and is positive where its positive end is on top.", "in_order": [{"state": "the surface before the step", "is": "a minimum", "lengths_Å": {"Si85–O78": 1.6}, "bonded_neighbours_Å": {"O78": "Si85 1.60, Si66 1.61", "Si85": "F120 1.56, F133 1.57, O78 1.60, O77 1.61"}, "bader_charges_e": {"O78": -1.67, "Si85": 3.38}, "gap_eV": {"r²SCAN+rVV10": 6.58, "HSE06-D3(BJ)": 7.76}, "band_edges_from_the_vacuum_eV": {"r²SCAN+rVV10": {"highest_filled": -9.36, "lowest_empty": -2.78}, "HSE06-D3(BJ)": {"highest_filled": -10.32, "lowest_empty": -2.56}}, "dipole_e_Å": -0.82, "angles_deg": {"Si85–O78–Si66": 142}}, {"state": "the arriving gas", "is": "a molecule of ClF₃", "lengths_Å": {"F135–Cl134": 1.71}, "bonded_neighbours_Å": {"Cl134": "F136 1.61, F135 1.71, F137 1.71", "F135": "Cl134 1.71"}, "bader_charges_e": {"Cl134": 1.31, "F135": -0.47}, "homo_lumo_gap_eV": {"r²SCAN+rVV10": 3.45, "HSE06-D3(BJ)": 5.12}}, {"state": "the path's start", "is": "a minimum", "energy_eV": -0.32, "lengths_Å": {"Si85–F135": 3.25, "O78–Cl134": 3.76, "F135–Cl134": 1.73, "Si85–O78": 1.6}, "bonded_neighbours_Å": {"O78": "Si85 1.60, Si66 1.61", "Si85": "F120 1.56, F133 1.57, O78 1.60, O77 1.61", "Cl134": "F136 1.61, F137 1.72, F135 1.73", "F135": "Cl134 1.73"}, "bader_charges_e": {"O78": -1.67, "Si85": 3.38, "Cl134": 1.32, "F135": -0.49, "sum over the atoms from the gas": -0.01}, "gap_eV": {"r²SCAN+rVV10": 3.61, "HSE06-D3(BJ)": 5.29}, "dipole_e_Å": -0.86}, {"state": "the saddle", "is": "a saddle", "energy_eV": 0.99, "lengths_Å": {"Si85–F135": 1.69, "O78–Cl134": 2.16, "F135–Cl134": 2.3, "Si85–O78": 1.8}, "angles_deg": {"Cl134–F135–Si85": 92, "O78–Si85–F135": 82, "F135–Cl134–O78": 62, "Si85–O78–Cl134": 94}, "imaginary_wavenumber_per_cm": 58, "bonded_neighbours_Å": {"O78": "Si66 1.66, Si85 1.80", "Si85": "F120 1.58, F133 1.63, F135 1.69, O77 1.67, O78 1.80", "Cl134": "F137 1.60, F136 1.64", "F135": "Si85 1.69"}, "bader_charges_e": {"O78": -1.45, "Si85": 3.38, "Cl134": 1.31, "F135": -0.8, "sum over the atoms from the gas": -0.22}, "gap_eV": {"r²SCAN+rVV10": 2.99, "HSE06-D3(BJ)": 4.36}, "dipole_e_Å": -0.53}, {"state": "intermediate 1", "is": "a minimum", "energy_eV": 0.93, "lengths_Å": {"Si85–F135": 1.62, "O78–Cl134": 2.02, "F135–Cl134": 2.63, "Si85–O78": 1.95}}, {"state": "the path's end", "is": "a minimum", "energy_eV": 0.4, "lengths_Å": {"Si85–F135": 1.57, "O78–Cl134": 1.83, "F135–Cl134": 2.89, "Si85–O78": 2.87}, "bonded_neighbours_Å": {"O78": "Si66 1.63, Cl134 1.83", "Si85": "F120 1.56, F133 1.57, F135 1.57, O77 1.61", "Cl134": "F137 1.61, F136 1.71, O78 1.83", "F135": "Si85 1.57"}, "bader_charges_e": {"O78": -1.23, "Si85": 3.38, "Cl134": 1.23, "F135": -0.86, "sum over the atoms from the gas": -0.46}, "gap_eV": {"r²SCAN+rVV10": 3.58, "HSE06-D3(BJ)": 5.16}, "dipole_e_Å": -0.89}]}, "structures": {"about": "Positions in Å of the reacting groups and the atoms that hold them, with the vacuum along +z. The minima and saddles are r²SCAN+rVV10's. The slab is periodic in its plane, so two bonded atoms may be printed a cell apart.", "the path's start": "Si66 -2.33 12.11 12.49; O77 -5.02 10.05 13.09; O78 -2.72 11.12 13.69; Si85 -3.92 10.22 14.25; F120 -4.60 10.86 15.51; F133 -3.35 8.81 14.67; Cl134 -2.66 12.66 17.13; F135 -1.94 11.15 16.65; F136 -3.68 11.82 18.05; F137 -3.46 14.09 17.63", "the saddle": "Si66 -2.37 12.06 12.65; O77 -4.86 10.01 13.01; O78 -2.92 11.16 13.92; Si85 -3.82 9.63 14.26; F120 -4.59 10.07 15.57; F133 -4.09 8.03 14.11; Cl134 -2.05 11.24 15.89; F135 -2.33 9.18 14.91; F136 -1.31 11.11 17.35; F137 -2.60 12.72 16.16", "the path's end": "Si66 -2.25 12.13 12.61; O77 -5.22 9.79 13.46; O78 -2.66 11.17 13.87; Si85 -4.77 9.58 14.99; F120 -4.73 10.95 15.74; F133 -5.77 8.70 15.82; Cl134 -1.86 11.23 15.51; F135 -3.40 8.82 15.06; F136 -1.18 11.30 17.08; F137 -2.71 12.54 15.89"}, "notes_on_the_results": {"doubts": ["Its highest filled level lies at its back."]}, "run_times": ["search for the lowest product with the learned potential PET-MAD and D3(BJ), 2 runs (137 atoms): 455 to 567 s each on 16 vCPUs (AMD EPYC, Intel Xeon).", "search for the step's paths with the learned potential PET-MAD and D3(BJ) (137 atoms): 3,792 s on 16 vCPUs (AMD EPYC).", "starts for a second search with the learned potential PET-MAD and D3(BJ) (137 atoms): 498 s on 8 vCPUs (AMD EPYC).", "searches for saddles and their ends with a learned potential, and not DFT (137 atoms): 73 s on one shared H100.", "single points on a second search's paths with the learned potential PET-MAD and D3(BJ) (137 atoms): 87 s on 4 vCPUs (AMD EPYC).", "r²SCAN+rVV10 relaxation, with the learned potential PET-MAD choosing the steps, 9 runs (133 to 137 atoms): 39 to 206 s each on 16 vCPUs (AMD EPYC, AMD EPYC 9755, Intel Xeon).", "r²SCAN+rVV10 single point, with a search for lower electronic states, 13 runs (133 to 137 atoms): 50 to 291 s each on 16 vCPUs (AMD EPYC, Intel Xeon).", "r²SCAN+rVV10 relaxation of a molecule in the DFT code, with the learned potential PET-MAD choosing the steps (4 atoms): 16 s on 8 vCPUs (AMD EPYC).", "r²SCAN+rVV10 single point of a molecule in the DFT code, with a search for lower electronic states (4 atoms): 16 s on 8 vCPUs (AMD EPYC).", "r²SCAN+rVV10 search for saddles and their ends in the DFT code, with the learned potential PET-MAD choosing the steps (137 atoms): 2,453 s on 16 vCPUs (AMD EPYC 9755).", "first guesses at the step's saddles with the learned potential PET-MAD and D3(BJ) (137 atoms): 435 s on 16 vCPUs (Intel Xeon).", "relaxations with a learned potential, and not DFT (137 atoms): 69 s on one shared H100.", "checks of the proposed structures with the learned potential PET-MAD and D3(BJ) (137 atoms): 22 s on 8 vCPUs (AMD EPYC).", "rev-vdW-DF2 single point, with a search for lower electronic states, 2 runs (133 to 137 atoms): 37 to 81 s each on 16 vCPUs (AMD EPYC, Intel Xeon).", "RPBE single point, with a search for lower electronic states, 2 runs (133 to 137 atoms): 34 to 62 s each on 16 vCPUs (AMD EPYC, AMD EPYC 9755).", "HSE06-D3(BJ) single point, with a search for lower electronic states, 2 runs (133 to 137 atoms): 241 to 491 s each on 16 vCPUs (AMD EPYC, Intel Xeon).", "ωB97M-V single point, with a search for lower electronic states, 2 runs (133 to 137 atoms): 925 to 1,545 s each on 16 vCPUs (Intel Xeon).", "rev-vdW-DF2 single point of a molecule in the DFT code, with a search for lower electronic states (4 atoms): 15 s on 8 vCPUs (AMD EPYC).", "RPBE single point of a molecule in the DFT code, with a search for lower electronic states (4 atoms): 6 s on 8 vCPUs (AMD EPYC).", "HSE06-D3(BJ) single point of a molecule in the DFT code, with a search for lower electronic states (4 atoms): 34 s on 8 vCPUs (Intel Xeon).", "ωB97M-V single point of a molecule in the DFT code, with a search for lower electronic states (4 atoms): 63 s on 8 vCPUs (Intel Xeon).", "rev-vdW-DF2 single points on 3 structures in the DFT code, with a search for lower electronic states (137 atoms): 162 s on 16 vCPUs (Intel Xeon).", "RPBE single points on 3 structures in the DFT code, with a search for lower electronic states (137 atoms): 197 s on 16 vCPUs (AMD EPYC 9755).", "HSE06-D3(BJ) single points on 3 structures in the DFT code, with a search for lower electronic states (137 atoms): 1,232 s on 16 vCPUs (Intel Xeon).", "ωB97M-V single points on 3 structures in the DFT code, with a search for lower electronic states (137 atoms): 4,155 s on 16 vCPUs (AMD EPYC 9755).", "r²SCAN+rVV10 force constants by finite differences in the DFT code, 4 runs (133 to 137 atoms): 562 to 1,239 s each on 16 vCPUs (AMD EPYC, AMD EPYC 9755, Intel Xeon).", "r²SCAN+rVV10 force constants by finite differences in the DFT code (4 atoms): 137 s on 8 vCPUs (Intel Xeon).", "single points of a molecule or a capped cluster in HSE06-D3(BJ), ωB97M-V, r²SCAN+rVV10, in a triple-zeta basis, in the DFT code, 7 runs (4 to 14 atoms): 5 to 39 s each on 8 vCPUs (AMD EPYC, AMD EPYC 9755, Intel Xeon).", "CCSD(T) of a molecule or a capped cluster in a triple-zeta basis, with MP2 in a quadruple-zeta one, in the DFT code, 2 runs (10 atoms): 49 to 59 s each on 16 vCPUs (AMD EPYC, Intel Xeon).", "CCSD(T) of a molecule or a capped cluster in a triple-zeta basis, with MP2 in a quadruple-zeta one, in the DFT code (4 atoms): 11 s on 8 vCPUs (Intel Xeon).", "CCSD(T) of a molecule or a capped cluster in a triple-zeta basis, with MP2 in a quadruple-zeta one, in the DFT code, 4 runs (14 atoms): 55 to 59 s each on 32 vCPUs (AMD EPYC 9755)."]}